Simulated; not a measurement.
{"formula": "SrMg4AgZn2", "space_group": "R-3m", "property": "relaxed structure and formation energy", "method": {"name": "r²SCAN", "program": "dft", "known_error": "On alloys and other crystals with few anions or none in our tests, it missed measured formation enthalpies by 0.05 eV per atom and volumes by 1.5% on average. Its competing phases and elements may have used any of our builds. Put on one zero, their energies agreed within 0.13 meV per atom in nine of ten, but about one magnetic run in fifty ended in another state."}, "notes": ["A learned potential took the relaxation's first steps, and DFT finished it. No distortion of lower symmetry was looked for, except any that an order of spins or orbitals brings, so the crystal may be unstable against one.", "The hull is built from a list of measured and predicted phases of these elements, in the same method. Most of those were relaxed by a learned potential and then loosely by DFT, which in a few left the potential's cell as it was.", "In our tests the cohesive energies of 22 transition metals missed by 0.4 eV per atom on average, and a compound carries its elements' errors in proportion.", "The states at the Fermi level are averaged over about 0.1 eV.", "A label such as Mg1 counts that element's sites, in the structure's order.", "The formation energy is relative to fcc Sr (ferromagnetic in r²SCAN, unlike the real metal; the moments lower that metal by about 8 meV per Sr atom), hcp Mg, fcc Ag and hcp Zn.", "Our list of phases has no other structure of this formula, so none was compared."], "values": {"formation_energy_eV_per_atom": -0.079, "energy_above_hull_meV_per_atom": 101, "cohesive_energy_eV_per_atom": 1.89, "band_gap_eV": 0.0, "states_at_fermi_level_per_eV_per_atom": 0.42, "unenhanced_sommerfeld_coefficient_mJ_per_K2_per_mol_of_atoms": 0.98, "density_g_per_cm3": 3.83, "volume_Å3_per_atom": 22.97, "magnetic_order": "none", "dimensions_of_bonding": 3, "is_polar": false, "nearest_neighbours_Å": {"Mg–Ag": 2.65, "Mg–Zn": 2.72, "Sr–Mg": 3.5}, "neighbours": {"Sr": "6 Mg at 3.50 Å and 6 Zn at 3.76 Å", "Mg1": "3 Ag at 2.85 Å, 4 Zn (3 at 3.00 and 1 at 3.19 Å) and 6 Mg (3 at 3.19 and 3 at 3.27 Å)", "Mg2": "1 Ag at 2.65 Å, 3 Zn at 2.72 Å, 3 Mg at 3.19 Å and 3 Sr at 3.50 Å", "Ag": "8 Mg (2 at 2.65 and 6 at 2.85 Å) [cube]", "Zn": "7 Mg (3 at 2.72, 3 at 3.00 and 1 at 3.19 Å), 3 Ag at 3.52 Å and 3 Sr at 3.76 Å"}, "lowest_mixture_of_other_formulas": [{"formula": "SrMg4Ag2", "space_group": "P4_2/mnm", "share_of_atoms": 0.429, "formation_energy_eV_per_atom": -0.2, "structure_is_from": "Alexandria"}, {"formula": "SrMgZn5", "space_group": "Pnma", "share_of_atoms": 0.286, "formation_energy_eV_per_atom": -0.232, "structure_is_by_analogy": true}, {"formula": "SrMg9Zn2", "space_group": "I4_1/amd", "share_of_atoms": 0.274, "formation_energy_eV_per_atom": -0.096, "structure_is_from": "Alexandria"}, {"formula": "Mg26Ag7", "space_group": "Fm-3", "share_of_atoms": 0.011, "formation_energy_eV_per_atom": -0.117, "structure_is_from": "the Materials Project"}], "energy_above_that_mixture_meV_per_atom": 101}, "structure": {"cell": {"a": 4.661, "c": 29.308}, "sites": [["Sr", "3a", 0, 0, 0], ["Mg", "6c", 0, 0, 0.1349], ["Mg", "6c", 0, 0, 0.4095], ["Ag", "3b", 0, 0, 0.5], ["Zn", "6c", 0, 0, 0.2439]], "relaxed_in": "r²SCAN", "before_relaxation": {"source": "a calculated one from the Alexandria database", "space_group": "R-3m", "cell": {"a": 4.711, "c": 29.146}, "sites": [["Sr", "3a", 0, 0, 0], ["Mg", "6c", 0, 0, 0.134], ["Mg", "6c", 0, 0, 0.4079], ["Ag", "3b", 0, 0, 0.5], ["Zn", "6c", 0, 0, 0.248]]}}, "notes_on_the_results": {"notes": ["No lower state came from starting with parallel spins."]}, "run_times": {"relaxation_and_ground_state": ["The learned potential PET-MAD, first guess at the structure, which DFT may not use (8 atoms): 15 s on 4 vCPUs (AMD EPYC).", "r²SCAN single point, 5 runs (8 atoms): from 8 s (242 k-points, light settings) to 17 s (242 k-points, spin-polarised, light settings) on 4 vCPUs (Intel Xeon), summing to 62 s.", "r²SCAN relaxation (8 atoms, 256 k-points, 6 steps): 8 s on 16 vCPUs (Intel Xeon).", "r²SCAN single point with band energies (8 atoms, 338 k-points, bands at 154 k-points): 15 s on 16 vCPUs (Intel Xeon).", "Together these used 11 vCPU-minutes."]}}